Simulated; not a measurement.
{"formula": "Na2ZnBe2O4", "space_group": "C2/m", "property": "band gap", "method": {"name": "HSE06, without phonons or spin–orbit coupling, but for the values that name the coupling", "program": "dft", "known_error": "In our tests on crystals other than halides to which it gave 4 to 6 eV, HSE06 missed 14 measured band gaps by 0.4 eV on average, nearly always too narrow, and 28 edges of absorption by as much, either way."}, "values": {"band_gap_eV": 4.2, "gap_type": "direct", "valence_top_at": "Γ", "conduction_bottom_at": "Γ", "least_direct_gap_eV": 4.2, "band_gap_with_spin_orbit_eV": 4.2}, "structure": {"cell": {"a": 11.819, "b": 2.883, "c": 5.792, "beta": 115.7}, "sites": [["Na", "4i", 0.1194, 0, 0.5342], ["Zn", "2a", 0, 0, 0], ["Be", "4i", 0.3248, 0, 0.0173], ["O", "4i", 0.2221, 0, 0.1504], ["O", "4i", 0.469, 0, 0.2125]], "relaxed_in": "r²SCAN", "starting_structure": "a calculated one from the Alexandria database"}, "ground_state": {"method": "r²SCAN", "program": "dft", "energy_above_hull_meV_per_atom": 64, "band_gap_eV": 3.09, "magnetic_order": "none"}, "notes_on_the_results": {"notes": ["Spin–orbit coupling doesn't change the gap in r²SCAN on this structure, and so is taken not to change HSE06's."]}, "run_times": {"this_property": ["HSE06 single point with band energies (9 atoms, 80 k-points, bands at 2 k-points): 8 s on 16 vCPUs (Intel Xeon).", "r²SCAN+SOC single point with band energies (9 atoms, 108 k-points, with a search for the band edges over many further k-points): 6 s on 16 vCPUs (Intel Xeon).", "Together these used 3.7 vCPU-minutes.", "Of these, the runs added for a study of the band edges with spin–orbit coupling (methods run: r²SCAN+SOC) used 96 vCPU-seconds.", "A calculation may also rest on runs that weren't added for it."]}}